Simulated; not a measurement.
{"film": "amorphous In–Ga–Zn oxide (In:Ga:Zn = 2:3:1)", "defect": "an oxygen vacancy", "method": "Plane-wave PAW DFT in VASP 6.6.1, with the potentials In_d, Ga_d_GW, Zn, O and H, at 450 eV, in a periodic amorphous cell of about 72 metal atoms, made self-consistent at the one k-point (¼, ¼, ¼). Each run begins with a rough one in PBEsol, which in a charged cell gives a BRMIX warning, as it starts from neutral atoms. Every run is a single point at a structure that r²SCAN relaxed in our DFT code, in a cell that a learned potential had quenched. A defect's structure is a minimum from a search about one site. It needn't be the lowest there, nor its charge the stable one. The cell has one defect for about 100 O, and a uniform background cancels any charge. Its O are matched to the perfect film's by the least movement, which also names any vacant site, and a distance from the defect is from the nearest of that site and its H. r²SCAN and LAK are meta-GGAs, and HSE06 is a screened hybrid. A quadrupole coupling, as NMR sees it, is C_Q = eQV_zz/h, where V_zz is the largest principal value in size of the electric field gradient at the nucleus, with the atoms at rest and no spin. η is that tensor's asymmetry, from 0 to 1, and near 1 the sign of C_Q means little. Q is 2.85783 for ²H, −25.58 for ¹⁷O, 772 for ¹¹⁵In, 107 for ⁷¹Ga and 122 for ⁶⁷Zn, in mb (Pyykkö, Mol. Phys. 116, 1328, 2018), the last good to 8%. The cores are frozen, so their polarisation is left out. The atoms described are any H, any hydroxyl's O, the nearest metal to any H on metal and, where electrons are trapped, the nearby metal or pair of metals whose spheres gain most s electrons in r²SCAN. Beside an H, those must also match the metals that hold the electrons in our DFT code. If that leaves no O or no metal, the most changed one is added, which is that within 4 Å whose 1s level the defect moves most, up or down. In, Ga and Zn count as bonded to O within 2.65, 2.35 and 2.5 Å, and to H within 2.45, 2.2 and 2.25, and H to O within 1.3.", "film's_making": "The film is modelled by 8 cubic, periodic and stoichiometric cells of 174 atoms, with no surface and no hydrogen of their own. A learned potential cooled each from a melt, at 10 K/ps from 1,900 to 700 K, at no pressure. r²SCAN relaxed the cells to zero pressure, though a cube keeps a shear stress of about 1 GPa, and aged them: it put a vacancy (neutral, and +2) or a proton at each O, or a hydride beside each metal atom, relaxed, undid that and relaxed again, and kept any form that was over 0.04 eV lower with no O–O or metal–metal bond. A wider search can still find lower ones. A sputtered or ALD film isn't made so, and its structure may differ.", "known_errors": "Against PySCF's r²SCAN with all electrons in 11 small molecules, the gradients at In, Ga and Zn were on average 10 to 12% too small with the usual potentials, and 2 to 4% with semicore ones, which free the next s and p shells. With either they were about 4% too small at O, and 3% too large at H. In four cells of amorphous InGaZnO₄, semicore potentials raised In's by 10%, Ga's by 9% and Zn's by 4%. No value here is corrected for that. In five defects' cells with the usual potentials, a cutoff of 600 eV or four k-points moved an element's in r²SCAN by under 1% on average. No larger cell was tried, and no second code has repeated a film.", "lab_check": "Against seven measured couplings of Zn, Ga and O in crystalline oxides and hydroxides, r²SCAN's median miss was 20%, which misses our bar of 15%, LAK's 20% and HSE06's 18%. r²SCAN's were 20 to 26% too small at three Ga, 43% at the one Zn, and up to 17% too large at three O. With semicore potentials, which we tried afterwards, its median miss was 18%. We found none at In or H, or in a film.", "series": "Quadrupole couplings: oxygen vacancies in amorphous In–Ga–Zn oxide (In:Ga:Zn = 2:3:1)", "cell": {"name": "cell 8, site 164", "atoms_with_no_defect": "In24 Ga36 Zn12 O102", "side_Å": 12.92, "film's_density_g/cm³": 5.81}, "charge": "+2", "metals_about_the_vacant_site_in_the_perfect_film": "InGa2", "atoms_within_4_Å_of_the_defect_or_described_below,_by_their_numbers_in_this_cell,_xyz_in_Å": "the vacant site: 0.00 0.00 0.00; O 115: 0.41 0.31 -1.35; In 17: 1.53 1.15 0.33; O 142: -0.12 1.77 1.54; O 116: -2.03 -0.69 1.02; Ga 57: -1.80 1.12 1.33; Ga 40: -0.37 -1.13 -2.28; O 138: -1.22 -2.32 -1.18; Ga 53: 0.12 1.91 -2.25; O 91: 1.64 -2.14 1.52; O 141: 0.93 2.86 -0.89; Ga 30: -2.75 -1.69 -0.43; O 89: 2.69 0.44 2.01; O 87: 1.17 -1.94 -2.75; O 162: -2.89 2.11 0.27; O 92: -1.60 2.45 -2.21; O 107: 3.48 1.19 -0.54; In 7: 0.83 -1.60 3.30; O 118: -3.56 -0.35 -1.38; O 154: -1.55 -0.33 -3.58", "nuclei": [{"nucleus": "¹⁷O of atom 154", "is": "the most changed O within 4 Å", "neighbours_(and_how_many_O_each_metal_has)": "Ga at 1.93 Å (4 O), In at 2.22 Å (6 O), Zn at 2.22 Å (4 O), In at 2.34 Å (6 O)", "from_the_defect_Å": 3.91, "in_the_perfect_film": "Zn at 1.98 Å (4 O), In at 2.11 Å (5 O), In at 2.11 Å (6 O)", "moved_from_there_Å": 0.47, "in_the_perfect_film_in_r²SCAN": {"C_Q_MHz": 5.14, "η": 0.94}, "C_Q_MHz": {"r²SCAN": 2.94, "LAK": 2.8, "HSE06": 3.1}, "η": {"r²SCAN": 0.66, "LAK": 0.68, "HSE06": 0.62}}, {"nucleus": "¹¹⁵In of atom 17", "is": "the most changed metal within 4 Å", "neighbours": "O at 2.13, 2.14, 2.16, 2.19, 2.19 and 2.62 Å; nearest metal Ga at 3.04 Å", "from_the_defect_Å": 1.94, "in_the_perfect_film": "O at 2.10, 2.12, 2.14, 2.19, 2.21 and 2.47 Å; nearest metal Ga at 2.93 Å", "moved_from_there_Å": 0.25, "in_the_perfect_film_in_r²SCAN": {"C_Q_MHz": 226, "η": 0.75}, "C_Q_MHz": {"r²SCAN": 312, "LAK": 306, "HSE06": 325}, "η": {"r²SCAN": 0.25, "LAK": 0.24, "HSE06": 0.25}}], "other_atoms_within_4_Å": {"columns": "the atom (and its neighbours), its distance from the defect in Å, C_Q in MHz in the perfect film in r²SCAN, the same here in r²SCAN, LAK and HSE06, and η here in r²SCAN", "rows": ["O 115 (InGa2, was Ga3) 1.45 5.54 4.96 4.64 5.21 0.50", "O 142 (InGa2, was In2Ga2) 2.35 -3.09 5.08 4.78 5.26 0.34", "O 116 (InGa2, was InGa2Zn) 2.37 4.19 4.37 4.05 4.51 0.86", "Ga 57 (4 O, was 5 O) 2.50 22.2 17.6 17.6 18.3 0.42", "Ga 40 (4 O) 2.58 33.6 13.7 13.7 14.3 0.71", "O 138 (Ga2Zn) 2.88 4.92 5.03 4.71 5.19 0.38", "Ga 53 (4 O) 2.95 16.9 15.9 15.9 16.3 0.45", "O 91 (In3) 3.09 4.44 -4.78 -4.44 -5.05 0.69", "O 141 (InGaZn) 3.14 3.23 -2.18 -2.09 -2.23 0.65", "Ga 30 (4 O) 3.26 16.5 13.6 13.7 14.3 0.81", "O 89 (In2Ga) 3.39 6.12 5.69 5.41 5.89 0.23", "O 87 (InGa2, was In2Ga) 3.57 5.29 5.96 5.58 6.16 0.22", "O 162 (In2GaZn) 3.59 5.56 4.21 4.03 4.34 0.58", "O 92 (InGaZn) 3.67 5.46 4.96 4.57 5.17 0.32", "O 107 (InGaZn) 3.71 4.00 4.19 3.91 4.37 0.78", "In 7 (4 O, was 5 O) 3.75 -288 -253 -249 -269 0.15", "O 118 (GaZn2) 3.83 3.67 4.60 4.35 4.75 0.46"]}, "run_times": ["r²SCAN ground state, with core levels and field gradients, in VASP, 2 runs (173 to 174 atoms): 685 to 898 s each on 16 vCPUs (AMD EPYC, Intel Xeon).", "LAK ground state, with core levels and field gradients, in VASP (173 atoms): 956 s on 16 vCPUs (AMD EPYC).", "HSE06 ground state, with core levels and field gradients, in VASP (173 atoms): 3,461 s on 16 vCPUs (Intel Xeon)."]}